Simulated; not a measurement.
{"series": "Al(CH3)3Br* → Al(CH3)2Br* + CH3*, on the clean faces of conductors", "what_changes": "the face", "about": "These values are gathered from the members' own records, and the series may have further members that aren't given here. A pair of members is compared in the methods that have both. The methods disagree on it if two put it in opposite orders, each by more than any stated margin, and it's otherwise too close to tell if one is within that margin. Signs are counted likewise. A percentage is null where the mean size is within the margin. Agreement between methods doesn't show that they're right.", "quantities": [{"quantity": "the reaction's energy, in eV", "methods_and_checks": ["Plane-wave PAW DFT. rev-vdW-DF2 made the structures and vibrations, from starts that learned potentials proposed, and r²SCAN+rVV10, optB88-vdW and RPBE are single points on those structures. optB88-vdW is close kin to rev-vdW-DF2, so their agreement shows little, and RPBE has no dispersion, so it binds large fragments too weakly. A star marks what is adsorbed. Each fragment is alone in its cell on a clean face, where a film that grows is crowded and rough. Energies are electronic, with no zero-point energy unless they say so. Against 9 binding energies of H, O and small molecules on Ru, Rh and Ir, derived from measurements, the mean absolute error was 0.33 eV (29% of the mean size) in rev-vdW-DF2, 0.49 (43%) in r²SCAN+rVV10, 0.33 (29%) in optB88-vdW and 0.29 (25%) in RPBE. In rev-vdW-DF2, all of them were too strong. RPBE's error is mostly that of NH₃ and two alkanes, which it binds too weakly or not at all. In rev-vdW-DF2, 7 differences between them of over 0.2 eV (0.61 on average) were 25% off, and 100% had the right sign. So rev-vdW-DF2 missed our pass mark (0.2 eV and 25%, with differences under 50% off and 85% right in sign). Trends between faces are barely tested. No measured case had a halogen, a precursor or a large ligand, or was on Mo or a compound. In all 26 whole reactions that were checked against tabulated enthalpies (of metal halides, carbonyls and RuO₄), all four methods put the way from the gaseous precursor to the film too far uphill, by a mean 1.6 to 1.9 eV a molecule (47% to 57% of the mean size). Their spread doesn't show this error, and how it's shared among the steps is unknown."], "members": [{"member": "Al₃Sc(111)", "rev-vdW-DF2": -0.51, "r²SCAN+rVV10": -0.58, "optB88-vdW": -0.45, "RPBE": -0.36}, {"member": "Al₃Ta(110)", "rev-vdW-DF2": -0.62, "r²SCAN+rVV10": -0.73, "optB88-vdW": -0.51, "RPBE": -0.43}, {"member": "Al₃Ti(110)", "rev-vdW-DF2": -0.34, "r²SCAN+rVV10": -0.34, "optB88-vdW": -0.24, "RPBE": -0.17}, {"member": "D0₂₃-ZrAl₃(110)", "rev-vdW-DF2": -0.67, "r²SCAN+rVV10": -0.78, "optB88-vdW": -0.55, "RPBE": -0.42}, {"member": "Mo(111)", "rev-vdW-DF2": -1.77, "r²SCAN+rVV10": -2.01, "optB88-vdW": -1.53, "RPBE": -1.44}, {"member": "Mo(321)", "rev-vdW-DF2": -1.56, "r²SCAN+rVV10": -1.72, "optB88-vdW": -1.38, "RPBE": -1.24}, {"member": "γ-TiAl(110)", "rev-vdW-DF2": -0.47, "r²SCAN+rVV10": -0.55, "optB88-vdW": -0.38, "RPBE": -0.31}], "agreement": {"margin": 0.05, "all methods but RPBE": {"on_each_member's_sign": {"agree": 7, "disagree": 0}, "on_each_pair's_order": {"agree": 19, "disagree": 0, "too_close_to_tell": 2}}, "all methods": {"on_each_member's_sign": {"agree": 7, "disagree": 0}, "on_each_pair's_order": {"agree": 19, "disagree": 0, "too_close_to_tell": 2}}, "r²SCAN+rVV10 against rev-vdW-DF2": {"on_each_member's_sign": {"agree": 7, "disagree": 0}, "on_each_pair's_order": {"agree": 19, "disagree": 0, "too_close_to_tell": 2}, "mean_difference": -0.11, "mean_absolute_difference_as_percent_of_the_mean_size": 13.0, "mean_absolute_difference_in_changes_between_members_as_percent_of_their_mean_size": 14.0}, "optB88-vdW against rev-vdW-DF2": {"on_each_member's_sign": {"agree": 7, "disagree": 0}, "on_each_pair's_order": {"agree": 19, "disagree": 0, "too_close_to_tell": 2}, "mean_difference": 0.129, "mean_absolute_difference_as_percent_of_the_mean_size": 15.2, "mean_absolute_difference_in_changes_between_members_as_percent_of_their_mean_size": 11.2}, "RPBE against rev-vdW-DF2": {"on_each_member's_sign": {"agree": 7, "disagree": 0}, "on_each_pair's_order": {"agree": 19, "disagree": 0, "too_close_to_tell": 2}, "mean_difference": 0.224, "mean_absolute_difference_as_percent_of_the_mean_size": 26.4, "mean_absolute_difference_in_changes_between_members_as_percent_of_their_mean_size": 14.2}}}, {"quantity": "the barrier, as the rise from the reactants to the highest of them, the top and the products, in eV", "methods_and_checks": ["Plane-wave PAW DFT. rev-vdW-DF2 made the structures and vibrations, from starts that learned potentials proposed, and r²SCAN+rVV10, optB88-vdW and RPBE are single points on those structures. optB88-vdW is close kin to rev-vdW-DF2, so their agreement shows little, and RPBE has no dispersion, so it binds large fragments too weakly. A star marks what is adsorbed. Each fragment is alone in its cell on a clean face, where a film that grows is crowded and rough. Energies are electronic, with no zero-point energy unless they say so. Against 15 barriers of small molecules on Ru, Rh, Ir and NiAl, derived from measurements (three are those of functionals that match molecular beams, one of them RPBE), the mean absolute error was 0.41 eV (46% of the mean size) in rev-vdW-DF2, 0.50 (55%) in r²SCAN+rVV10, 0.35 (39%) in optB88-vdW and 0.16 (18%) in RPBE. On average rev-vdW-DF2 put the 7 from the gas 0.56 eV (77%) too low, the 5 splittings on the surface 0.29 eV (31%) too low and the 3 recombinations 0.28 eV (22%) too high. In rev-vdW-DF2, 29 differences between them of over 0.2 eV (0.87 on average) were 58% off, and 86% had the right sign. So rev-vdW-DF2 missed our pass mark (0.2 eV and 25%, with differences under 50% off and 85% right in sign). RPBE met it. Trends between faces are barely tested. No measured case had a halogen, a precursor or a large ligand, or was on Mo or a silicide. In all 26 whole reactions that were checked against tabulated enthalpies (of metal halides, carbonyls and RuO₄), all four methods put the way from the gaseous precursor to the film too far uphill, by a mean 1.6 to 1.9 eV a molecule (47% to 57% of the mean size). Their spread doesn't show this error, and how it's shared among the steps is unknown."]}]}